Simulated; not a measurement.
{"formula": "ZrPtAu", "space_group": "I4mm", "property": "optical response and colour of a metal", "method": {"name": "r²SCAN", "program": "dft", "known_error": "In our tests on 21 metals, its reflectance near 633 nm missed the measured one by 4 percentage points in the median, but by 19 to 28 in copper, TiN and AuAl₂, and in an earlier test by 38 in VN."}, "notes": ["The spectrum is that of independent particles, without local fields or spin–orbit coupling. The free electrons' damping isn't calculated, but taken as 0.1 eV. The transitions between bands are smeared by 0.1 eV, and their lifetimes, which would smooth peaks and dips, are left out.", "A reflectance is a flat surface's at normal incidence, and the colour is that of its mirror reflection in daylight. They and ε are means over polarisations. The film is free-standing and has that mean ε, and the sunlight is AM1.5G. The sphere is far smaller than the wavelength, and a value for a range is a mean over photon energy. The dip is the lowest clear local minimum from 390 to 750 nm, and its place is only rough.", "r²SCAN puts the filled d bands of Au too high, so any transitions from them begin too low, in a true metal by some tenths of an eV.", "The lowest plasmon is taken as the first energy at which ε₁ rises through zero with an ε₂ under 2, or under 5 if that zero is sharp. The strongest peak of energy loss can lie far higher."], "caution": "The crystal's structure or ground state is in some doubt; see the notes after the results.", "values": {"unscreened_plasma_energy_of_free_electrons_eV": 4.55, "least_unscreened_plasma_energy_over_polarisations_eV": 4.31, "polarisation_of_plasmon_and_onset": "none, as they are those of the mean ε", "lowest_plasmon_eV": 0.89, "interband_onset_eV": 0.83, "width_of_clear_window_above_plasmon_eV": 0.0, "reflectance_percent": {"450 nm": 44, "550 nm": 45, "633 nm": 41, "650 nm": 40}, "permittivity_at_633_nm": {"ε1": 13, "ε2": 11}, "dip_in_reflectance": {"wavelength_nm": 670, "reflectance_percent": 40}, "interband_ε2": {"0.5 eV": 0.0, "0.75 eV": 0.39, "1 eV": 3.9, "1.25 eV": 9.3, "1.5 eV": 16, "2 eV": 11, "3 eV": 14, "5 eV": 16}, "colour_CIELAB": {"L*": 73, "a*": -5, "b*": 0, "C*": 5}, "sunlight_absorbed_by_an_opaque_piece_percent": 54, "daylight_through_a_10_nm_film_percent": 26, "width_of_hyperbolic_range_eV": 0.0, "absorption_of_a_small_sphere_in_water_um2_per_um3": {"400 to 700 nm": 8.9, "700 to 1350 nm": 4.8}, "mean_interband_ε2_from_800_to_2500_nm": 5.7}, "structure": {"cell": {"a": 3.526, "c": 8.709}, "sites": [["Zr", "2a", 0, 0, 0], ["Pt", "2a", 0, 0, 0.3468], ["Au", "2a", 0, 0, 0.6727]], "relaxed_in": "r²SCAN", "starting_structure": "a calculated one from the Open Quantum Materials Database"}, "ground_state": {"method": "r²SCAN", "program": "dft", "energy_above_hull_meV_per_atom": 16, "magnetic_order": "none"}, "notes_on_the_results": {"notes": ["The free electrons' plasma energy is 4.55 eV (4.7 across c and 4.3 along c). With the transitions between bands, the lowest plasmon lies at 0.89 eV, where the mean ε₁ rises through zero and ε₂, with the free electrons' part, is 4.7. With such a loss a zero counts only if its width is under a fifth of its energy, and this one's width is 0.13 eV, which depends on the assumed damping. By axis, the lowest plasmons are: 0.91 eV across c and 0.85 eV along c.", "Up to 8 eV, the mean ε₂ of the transitions between bands has local peaks of 16 at 1.6 eV, 19 at 2.5 eV, 23 at 3.7 eV and 22 at 4.5 eV. It first reaches 1 at 0.83 eV. It is over 1 at the plasmon, so no clear window, in which it would stay under 1, opens there.", "At 633 nm, depending on the polarisation, it reflects 39% across c and 43% along c, a contrast of 4 points.", "Between 0.5 and 5 eV, a small sphere of it in water absorbs with its most prominent peak at 0.87 eV, where its cross-section for each volume is 17 μm² per μm³ and ε is −3.3 + 4.3i for the polarisation that absorbs most. By 5 eV that cross-section has risen further, to 34. The sphere's plasmon needs ε₁ near −3.5 and a small ε₂.", "From 4.43 eV to 4.71 eV, ε₁ is negative for one polarisation and positive for another, and that is the widest of several such stretches. But to count as hyperbolic it has to be larger in size than ε₂ in both, and no such range is 0.05 eV wide. Within that stretch it comes nearest at 4.55 eV, where ε is −4.8 + 22i across c and 4.8 + 21i along c.", "The remaining notes are on the crystal's structure and ground state.", "The crystal lies 16 meV per atom above another structure of this formula, one from Alexandria in space group Cmcm."]}, "run_times": {"this_property": ["r²SCAN single point with independent-particle optics (3 atoms, 1,125 k-points, 52 bands, k·p interpolation between the k-points): 47 s on 4 vCPUs (Intel Xeon)."]}}